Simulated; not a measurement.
{"what": "Modifying a surface, as before an etch: added Cl, on bare Si(100), with buckled dimers (p(2×2))", "coverage": "10 Cl atoms in the cell, which is 8.5 per nm², or 5/4 for each (1×1) cell of the unreconstructed face", "series": "The coverage changes, through 2, 4, 6, 8, 10, 12 and 16 in the cell.", "method": "Plane-wave PAW DFT in our DFT code, with a smooth cutoff centred on 570 eV, a Γ-centred 3×3 mesh, a dipole correction, and Gaussian smearing of 0.02 eV, extrapolated to zero. Slabs and gases were relaxed in r²SCAN+rVV10. RPBE, rev-vdW-DF2 and HSE06 are single points on the r²SCAN+rVV10 structures and lattice, and of those only rev-vdW-DF2 has dispersion. The cell keeps the untreated lattice, so a modified layer can be strained. Energies have no zero-point, thermal or spin–orbit terms, and none is a barrier. Each slab's energy had a search for lower electronic states, spin-polarised ones included (a lighter one in HSE06). Each gas is the lowest of a few shapes, in each functional's own lowest spin, which needn't be the measured ground state.", "starting_surface": "H₁₆Si₅₆, over 118.2 Å². The slab was cut from the bulk crystal, with 7 atomic layers and an H-capped back. The lowest 2 layers and their H are held. The p(2×2) buckling stands in for the real face's closely related c(4×2).", "search": "Basin hopping with short anneals, on the learned potentials PET-MAD-XS and PET-MAD-S (1.6), which have no spin, tried 7,504 structures, with the added atoms on the surface, in its bonds and beneath it. From the lowest, 200 more were tried on another learned potential. The lowest structures on like materials and with other added elements were also tried here, first on a learned potential. The surface's own atoms could move, but none was added or lost. A structure didn't count if a molecule had come off, if two like added atoms had bonded, if one lay among the held atoms, or if it stood over 6 Å above the starting top. DFT calculated 20 of them and relaxed 9, with PET-MAD-S choosing the optimiser's steps. The lowest in this cell needn't be the real surface's form, nor one that it can reach.", "known_errors": "This kind's check against measurements passed for structures, and missed for energies and levels. In r²SCAN+rVV10, 25 bond lengths of adatoms on metals, Si and Ge were off by a mean 1.3% (0.03 Å), and the commonest site was right in all 30 layers, though for I on Ni(100) the lowest structure was a rebuilt one, and not the measured overlayer. It overbound H, O, Cl and I on metals by a mean 12% of the bond to the free atom (0.41 eV in 14 cases, against a mark of 8%), and by 28% in the four with a halogen. On those 14, rev-vdW-DF2 erred by 12% and RPBE by 5%. They take the lowest calculated coverage, which can be below the measured one. In r²SCAN+rVV10, eight changes of a work function, ionisation energy or electron affinity were off by a mean 38% (0.51 eV, against a mark of 25%), and 11 of 12 measured signs were right. The largest error was 87% (2.6 eV), for O on diamond, where the search found a rebuilt layer that the real surface needn't have. No binding energy was checked on a semiconductor. Against nine measured enthalpies of reactions among main-group gases, the bare electronic energies were off by a mean 2% (0.16 eV) in r²SCAN+rVV10, 8% in RPBE, 5% in rev-vdW-DF2 and 2% in HSE06. Against four of tungsten's fluorides, which also lack spin–orbit coupling, r²SCAN+rVV10 overbound by a mean 7% (0.9 eV). Removal energies haven't been checked against measurements, and aren't etch rates. They can jump by several eV between coverages, with how well the hole heals. Of about 1,600 whose remaining atoms another calculation also reached, a fifth were over 10% lower with the rest in its lowest known form. RPBE's removal energies can be far below the others'. In one test each on Si, TiN and HfO₂, relaxing the slabs in RPBE at its own volume raised them by 1, 5 and 19% (up to 0.65 eV), which closed under a fifth of that difference. A second search, twice as hard and from another seed, ended over 0.05 eV a cell above or below the first in 3 of 78 plain overlayers, and in 33 of 76 rebuilt layers. Those 33 differed by a median 3% of the mean reaction energy (0.04 eV), and four by over 10%. On the same structures and one k-point, VASP differed from our DFT code by a mean 0.7% in both 173 reaction energies (0.01 eV) and 100 removal energies (0.03 eV). Lower structures can still have been missed. A rebuilt layer's shift of levels depends on the structure that its search ended in, which all the methods share. In 76 such layers a second search moved it by a mean 22% (0.24 eV) in r²SCAN+rVV10, and by up to 2 eV, with a change of sign. It moved 78 plain overlayers' shifts by a mean 4%, and seven of those by 0.05 to 0.5 eV.", "lowest_structure_in_r²SCAN+rVV10": "Back bonds broken in the cell: 3. Added atoms that lie beneath a neighbour: 0. Atoms other than H, N, O, S and halogens that lie over 1.2 Å from the starting places that they best match: 1 Si (up to 4.4 Å; 1 lifted by over 1.5 Å, and at most 2.7). New bonds among the surface's own atoms: 1 Si–Si.", "reaction_energies_eV (negative is downhill)": [{"reaction": "1/2 Cl₂(g) → Cl(surface)", "mean_from_the_starting_surface": {"r²SCAN+rVV10": -2.47, "RPBE": -1.98, "rev-vdW-DF2": -2.27, "HSE06": -2.26}, "methods_on_its_sign": "they agree", "mean_from_8_to_10_in_the_cell": {"r²SCAN+rVV10": -0.96, "RPBE": -0.48, "rev-vdW-DF2": -0.9, "HSE06": -0.61}}, {"reaction": "Cl(g) → Cl(surface)", "mean_from_the_starting_surface": {"r²SCAN+rVV10": -3.78, "RPBE": -3.28, "rev-vdW-DF2": -3.69, "HSE06": -3.56}, "methods_on_its_sign": "they agree"}, {"reaction": "HCl(g) → Cl(surface) + 1/2 H₂(g)", "mean_from_the_starting_surface": {"r²SCAN+rVV10": -1.51, "RPBE": -1.08, "rev-vdW-DF2": -1.41, "HSE06": -1.28}, "methods_on_its_sign": "they agree"}], "taking_off_an_atom": {"about": "The energy to take one atom of the surface into the gas, alone or with ligands from within 5 Å. PET-MAD-S ranked up to 12 unlike atoms that have enough within that reach, mostly with only their own and the nearest others, and DFT relaxed what the easiest of those left behind. That had no further search, so each value is an upper bound on its reaction's energy in this cell. A lone atom was taken from a modified site. Bonds and moves are net changes, since a like atom can drop into the hole. Only these products were tried.", "from_this_surface": [{"leaves_as": "SiCl₃(g)", "its_unpaired_electrons_in_r²SCAN+rVV10": 1, "energy_eV": {"r²SCAN+rVV10": 2.82, "RPBE": 1.67, "rev-vdW-DF2": 2.8, "HSE06": 2.34}, "methods_on_the_sign": "they agree", "bonds_cut": {"Si–Si": 1}, "its_ligands": "It had 3 of its 3 ligands already.", "atoms_tried": 12, "largest_move_of_the_rest_Å": 0.37}, {"leaves_as": "SiCl₂(g)", "its_unpaired_electrons_in_r²SCAN+rVV10": 0, "energy_eV": {"r²SCAN+rVV10": 1.87, "RPBE": 0.65, "rev-vdW-DF2": 1.52, "HSE06": 1.31}, "methods_on_the_sign": "they agree", "bonds_cut": {"Si–Si": 1, "Si–Cl": 1}, "net_bonds_gained_by_the_rest": {"Si–Cl": 1}, "its_ligands": "It had 2 of its 2 ligands already.", "atoms_tried": 12, "largest_move_of_the_rest_Å": 1.93}, {"leaves_as": "SiCl₄(g)", "its_unpaired_electrons_in_r²SCAN+rVV10": 0, "energy_eV": {"r²SCAN+rVV10": 2.15, "RPBE": 0.81, "rev-vdW-DF2": 1.99, "HSE06": 1.52}, "methods_on_the_sign": "they agree", "bonds_cut": {"Si–Si": 1, "Si–Cl": 1}, "its_ligands": "It had 3 of its 4 ligands, and took 1 from other atoms.", "atoms_tried": 10, "largest_move_of_the_rest_Å": 0.55}], "from_the_starting_surface": [{"leaves_as": "Si(g)", "its_unpaired_electrons_in_r²SCAN+rVV10": 2, "energy_eV": {"r²SCAN+rVV10": 6.2, "RPBE": 5.56, "rev-vdW-DF2": 5.83, "HSE06": 6.2}, "methods_on_the_sign": "they agree", "bonds_cut": {"Si–Si": 3}, "atoms_tried": 4, "largest_move_of_the_rest_Å": 0.83}]}, "the_modified_layer": {"about": "All in r²SCAN+rVV10, as means over each group. For the surface's own atoms, two numbers are the values before and after the modification. Bonds are judged by distance. A back bond joins two of the starting surface's atoms, other than H and terminal groups, and counts as broken once it's 25% longer or another atom has gone into it. ICOHP (more negative for a stronger covalent bond, and not a bond energy) and the bond order ICOBI come from our DFT code's own, still provisional projection, and compare only between bonds of the same elements. Bader's charges are left out where their basins are in doubt. Löwdin's depend on the projection, and show only trends.", "added_atoms": [{"atoms": "10 Cl, bonded to 1 Si", "height_over_those_Å": 1.42, "Bader_charge_e": -0.76, "Löwdin_charge_e": -0.2, "Cl–Si": {"length_Å": 2.053, "ICOHP_eV": -7.22, "ICOBI": 0.9}}], "lowest_and_highest_added_atom_over_the_starting_top_Å": [1.01, 3.34], "mean_distance_to_the_nearest_like_added_atom_Å": {"Cl": 3.29}, "the_surface's_atoms": [{"atoms": "5 Si, bonded to 1 Cl of the added atoms", "rise_Å": 0.14, "Bader_charge_e": [-0.08, 0.74], "change_of_Löwdin_charge_e": 0.27, "back_bonds_an_atom": {"before": 3.0, "kept": 3.0}, "kept_back_bonds": {"to": "Si", "length_Å": [2.348, 2.401], "ICOHP_eV": [-5.62, -5.16], "ICOBI": [1.004, 0.87]}}, {"atoms": "1 Si, bonded to 2 Cl of the added atoms", "rise_Å": -0.23, "Bader_charge_e": [0.32, 1.22], "change_of_Löwdin_charge_e": 0.78, "back_bonds_an_atom": {"before": 3.0, "kept": 2.0, "broken": 1.0}, "kept_back_bonds": {"to": "Si", "length_Å": [2.385, 2.338], "ICOHP_eV": [-5.22, -5.58], "ICOBI": [0.904, 0.884]}}, {"atoms": "1 lifted Si, bonded to 3 Cl of the added atoms", "rise_Å": 2.72, "Bader_charge_e": [-0.36, 2.14], "change_of_Löwdin_charge_e": 0.69, "back_bonds_an_atom": {"before": 3.0, "kept": 0.0, "broken": 3.0, "new": {"Si": 1.0}}}], "broken_back_bonds_in_the_cell": 3}, "levels_eV": {"about": "The edges are the highest filled and lowest empty levels on the mesh, from the vacuum over the top face. The whole slab's are often states of its untreated back. They are a thin slab's, which may be surface states, and aren't the bulk's ionisation energy or electron affinity.", "edges": {"r²SCAN+rVV10": {"before": {"whole_slab": [-5.34, -4.99]}, "after": {"whole_slab": [-6.23, -5.15]}}, "HSE06": {"before": {"whole_slab": [-5.5, -4.79]}, "after": {"whole_slab": [-6.55, -5.06]}}}, "rise_of_the_vacuum_level_over_the_held_atoms'_potential": {"r²SCAN+rVV10": 0.61, "RPBE": 0.64, "rev-vdW-DF2": 0.66, "HSE06": 0.71}}, "other_structures": {"others_that_r²SCAN+rVV10_relaxed_to_within_0.01_to_0.2_eV_a_cell": 0, "some_with_other_sites_or_bonds (which needn't be the next lowest)": [{"r²SCAN+rVV10_energy_above_this_one_eV_a_cell": 1.4, "added_atoms": "10 Cl bonded to 1 Si. Broken bonds of the surface's own: 2."}]}, "structure": {"about": "Relaxed in r²SCAN+rVV10, in Cartesian Å, and without its 48 deepest atoms.", "cell": [[10.872, 0.0, 0.0], [0.0, 10.872, 0.0], [0.0, 0.0, 29.0]], "added": ["Cl 5.11 4.49 14.56", "Cl 5.26 1.28 13.91", "Cl 7.82 3.28 13.17", "Cl 2.09 0.20 13.05", "Cl 8.21 10.63 12.91", "Cl 10.68 7.99 12.86", "Cl 0.11 2.94 12.81", "Cl 2.56 5.71 12.70", "Cl 4.38 9.13 12.27", "Cl 6.73 6.87 12.23"], "others": ["Si 5.78 3.12 13.21", "Si 2.11 0.53 11.01", "Si 5.55 8.03 11.00", "Si 5.10 3.45 10.98", "Si 8.66 10.28 10.93", "Si 10.21 8.41 10.90", "Si 0.48 2.28 10.89", "Si 3.22 5.00 10.88", "Si 4.07 1.50 9.88", "Si 1.22 9.50 9.78", "Si 9.55 1.28 9.76", "Si 7.00 4.41 9.69", "Si 9.17 6.53 9.69", "Si 6.85 9.46 9.69", "Si 1.44 4.03 9.66", "Si 4.14 6.75 9.64", "Si 5.41 0.06 8.51", "Si 8.16 2.73 8.48", "Si 2.68 8.18 8.45", "Si 10.84 5.42 8.43", "Si 10.86 10.85 8.29", "Si 2.77 2.69 8.28", "Si 8.11 8.08 8.26", "Si 5.52 5.49 8.23"]}, "run_times": ["r²SCAN+rVV10 relaxation of the starting surface in our DFT code, with other functionals' single points (72 atoms): 426 s on 16 vCPUs (AMD EPYC).", "r²SCAN+rVV10 relaxations of a gas in our DFT code, with other functionals' single points, 8 runs (1 to 5 atoms): 29 to 470 s each on 8 vCPUs (AMD EPYC).", "relaxations with the treatment undone, on the learned potential PET-MAD-S (1.6): 33 s on 16 vCPUs (AMD EPYC).", "r²SCAN+rVV10 relaxations of the surfaces that products leave behind, in our DFT code, with other functionals' single points, 2 runs (71 to 78 atoms): 1,084 to 1,997 s each on 16 vCPUs (AMD EPYC).", "HSE06 single points in our DFT code, from r²SCAN+rVV10's states, 2 runs (71 to 77 atoms): 52 to 82 s each on one H200.", "basin hopping on the learned potentials PET-MAD-XS and PET-MAD-S (1.6), 2 runs (82 atoms): 957 to 1,204 s each on 16 vCPUs (AMD EPYC).", "random changes to structures, with no calculation: 6 s on 4 vCPUs (AMD EPYC).", "relaxations with a learned potential, and not DFT, 4 runs (82 atoms): 1 to 20 s each on one shared H100.", "r²SCAN+rVV10 relaxations of a coverage's candidates in our DFT code, with other functionals' single points (82 atoms): 1,945 s on 16 vCPUs (AMD EPYC).", "a look for atoms to remove, on the learned potential PET-MAD-S (1.6): 63 s on 16 vCPUs (Intel Xeon)."]}